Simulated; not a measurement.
{"formula": "RbCoF3", "space_group": "Pm-3m", "property": "the optical frequencies, with the atoms that move in each", "method": {"name": "lattice dynamics at Γ, starting from the crystal as relaxed in rev-vdW-DF2", "program": "VASP 6.6.1", "run_in": "rev-vdW-DF2", "as_run": ["VASP calculated the vibrations at Γ from displacements in rev-vdW-DF2, for the relaxed crystal, in its magnetic order and averaged over that order's domains."], "in_general": "The harmonic frequencies at the zone centre of the primitive cell are calculated in the ground state's own method and magnetic order, for a metal or an insulator. They leave out the longitudinal shift, anharmonicity and the rest of the zone, so they can't show that a crystal is stable. Against 15 or more crystals' measurements, r²SCAN's and HSE06's highest frequency was typically 2 or 3% off, more if soft. Our DFT code gives the force constants, or VASP the forces on displaced atoms, from which our own scripts take them. The scripts impose the crystal's symmetry and the acoustic sum rule, and find the modes."}, "notes": ["VASP calculated the vibrations at Γ from displacements in rev-vdW-DF2, for the relaxed crystal, in its magnetic order and averaged over that order's domains."], "structure": {"cell": {"a": 4.125}, "sites": [["Rb", "1a", 0, 0, 0], ["Co", "1b", 0.5, 0.5, 0.5], ["F", "3c", 0, 0.5, 0.5]], "relaxed_in": "rev-vdW-DF2", "starting_structure": "a calculated one from the Materials Cloud three-dimensional crystals database, as copied in the data set Massive Atomic Diversity"}, "values": {"lowest_optical_vibration_at_Γ_in_cm⁻¹": 124, "highest_vibration_at_Γ_without_the_longitudinal_shift_in_cm⁻¹": 365}, "notes_on_the_results": {"notes": ["Optical vibrations at Γ in cm⁻¹, each with the element that has the largest share of its kinetic energy: 124 (×3, 56% Rb), 191 (×3, 100% F), 220 (×3, 71% F), 365 (×3, 87% F). In a polar crystal these are the transverse frequencies.", "Each element's frequency in cm⁻¹, if one of its atoms moved in every primitive cell, all in step, with the other atoms held, as a root mean square over sites and directions: Rb 97, Co 189 and F 251. The root mean square of all the frequencies at Γ, with the three acoustic ones as zero, is 216 cm⁻¹."]}, "run_times": {"this_calculation": ["VASP, rev-vdW-DF2 forces in one displaced cell for Γ phonons, 4 runs (10 atoms, 320 k-points, spin-polarised): 7.6 to 8.6 min each on 16 vCPUs (AMD EPYC), summing to 33 min."]}}